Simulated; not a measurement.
{"formula": "Ba5Nb3O3F20", "space_group": "P6_3/m", "property": "effective masses", "method": {"name": "r²SCAN without spin–orbit coupling or phonons, as the bare bands' conductivity masses, averaged over each edge's carriers at 300 K", "program": "The DFT code and BoltzTraP2 26.3.1"}, "notes": ["A carrier's mass is the harmonic mean over directions.", "The distance to the next band is the least at one k-point, among the states within 0.1 eV of the edge.", "A density-of-states mass is that of one band with both spins which would hold as many carriers.", "The moments are held in their order, which a real crystal may have lost at 300 K. Another order, even of nearly the same energy, can halve or double a heavy mass.", "Values are capped at 50 mₑ. A heavier mass is only rough, and the interpolation's noise can make it far too light.", "The remaining notes are on the crystal's structure and ground state.", "Where the moments lie on non-metals, the gap in r²SCAN can be far narrower than a hybrid functional's.", "r²SCAN can choose the wrong magnetic order, or give one to a crystal that really has none."], "caution": "Some of these results are doubtful; see the notes after them.", "structure": {"cell": {"a": 11.837, "c": 7.898}, "sites": [["Ba", "2b", 0, 0, 0], ["Ba", "2c", "1/3", "2/3", 0.25], ["Ba", "6h", 0.4475, 0.0912, 0.25], ["Nb", "6h", 0.0462, 0.7177, 0.25], ["O", "6h", 0.418, 0.3064, 0.25], ["F", "4f", "1/3", "2/3", 0.6261], ["F", "6h", -0.0177, 0.8476, 0.25], ["F", "6h", 0.1581, 0.4067, 0.25], ["F", "12i", 0.0583, 0.7809, 0.0129], ["F", "12i", 0.1034, 0.6104, 0.0976]], "relaxed_in": "r²SCAN", "starting_structure": "a calculated one from the Materials Project"}, "values": {"electron_mass_mₑ": 3.6, "electron_masses_by_direction_mₑ": {"in the ab plane": "over 50", "along c": 1.2}, "electron_density_of_states_mass_mₑ": 6.3, "effective_density_of_conduction_states_at_300_K_per_cm3": 4e+20, "conduction_bottom_at": "A", "distance_to_the_next_conduction_band_of_its_spin_eV": 0.0, "distance_to_the_conduction_bottom_of_the_other_spin_eV": 4.53, "hole_mass_mₑ": "over 50", "hole_masses_by_direction_mₑ": {"in the ab plane": "over 50", "along c": "over 50"}, "hole_density_of_states_mass_mₑ": 22, "effective_density_of_valence_states_at_300_K_per_cm3": 2.6e+21, "valence_top_at": "Γ", "distance_to_the_next_valence_band_of_its_spin_eV": 0.0, "distance_to_the_valence_top_of_the_other_spin_eV": 0.0}, "ground_state": {"method": "r²SCAN", "program": "dft", "energy_above_hull_meV_per_atom": 52, "magnetic_order": "ferromagnetic", "kind_of_order_is_decided_in_this_method": false}, "notes_on_the_results": {"notes": ["Electrons, whose edge lies at A: 40000 mₑ in the ab plane and 1.20 along c, with a harmonic mean of 3.59. Their density-of-states mass, that of one band with both spins which would hold as many carriers as all their valleys do, is 6.28 mₑ. Two bands of one spin meet at the edge, to within 5 meV. The other spin's edge lies about 4.53 eV higher.", "Holes, whose edge lies at Γ: 93 mₑ in the ab plane and 61 along c, with a harmonic mean of 79. Their density-of-states mass, that of one band with both spins which would hold as many carriers as all their valleys do, is 21.9 mₑ. At the edge's own wavevector, the next band of its spin lies 0.02 eV lower. Among the states within 0.1 eV of the edge, that vertical distance falls to zero. The other spin's edge lies at about the same level.", "The gap of these bands, 1.36 eV, is well under HSE06's, 2.96, so their edges may be other states than the real ones, or have other shapes.", "A check of the slopes at some points suggests that the interpolation makes the holes about 10% too heavy.", "The remaining notes are on the crystal's structure and ground state.", "The magnetic order is undecided, since the lowest states are too close to rank with confidence.", "The gap depends on the order: in r²SCAN and on the same k-points, another state, with opposed spins and no net moment, has a gap that is 0.11 eV wider."], "on_the_method": {"known_error": "We have no test on magnets or on bands as narrow as its electrons' and holes', whose masses depend strongly on the functional, and whose real carriers often hop as small polarons."}}, "run_times": {"this_property": ["r²SCAN single point with band energies, 9 runs (62 atoms, 96 k-points, spin-polarised): from 36 s (bands at 1 k-point) to 4.0 min (bands at 108 k-points) on 16 vCPUs, summing to 24 min.", "BoltzTraP2, band interpolation and Boltzmann transport (62 atoms, 50 bands, 76 irreducible k-points): 8 s on 4 vCPUs (Intel Xeon).", "Together these used 6.3 vCPU-hours."]}}